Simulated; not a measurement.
{"material": "amorphous SiO₂/largely crystalline HfO₂ with an oxide layer of 75% Dy and 25% B", "family": "dipole layers between amorphous silica and largely crystalline hafnia", "design": {"dopant": "Dy", "codopant": "B", "share": 25}, "added_cations_1e14_per_cm2": {"B": 1.81, "Dy": 5.44}, "method": "Learned potentials made this structure. NEP89 quenched the two films, and PET-MAD relaxed them, and then, with every mass set to 25 u, melted the middle of the stack at 5000 K, held it at 3200 K for 4.5 ps, cooled it to 1400 K in 9 ps and then to 100 K, and relaxed it. r²SCAN in our DFT code at 500 eV (PAW, Γ point, dipole correction) then relaxed it for up to 12 steps, towards 0.12 eV/Å. Atoms tagged 0 stayed where the potentials put them, and those tagged 2 moved as one body. The undoped stacks' and crystalline oxides' values were calculated beforehand in our DFT code, with the same PAW files. A threshold shift is the vacuum step of a blank, which is the same stack with a layer of HfO₂, less this stack's. The learned potential is poor for open 4f shells, so it melted Y in place of Dy, and only the DFT relaxation tells the two apart. There Dy is trivalent, with its 4f electrons held in the core, so their levels are left out of the gap.", "check_against_measurements": "This method missed its check: for six elements, differences between mean shifts were 0.32 V off, where 0.25 was allowed and predicting no change gives 0.44. That supports a large change's direction, and not its size. The other quantities are unchecked. No measured shift was compared for B. Measured with Dy alone, in other stacks: about −0.25 V from a 1 nm cap, of which an unknown share reached the interface (Van Elshocht et al., Journal of Vacuum Science and Technology B 27, 209, 2009).", "limits": "There is no silicon channel, gate metal or fixed charge, and the layer was put at the interface by hand. The potentials have no explicit long-range electrostatics. PET-MAD's energies favour large dipoles more than r²SCAN's do, so it probably exaggerates differences between layers. The slab's free faces can set its gap. The melt's height is fixed by an assumed volume for each oxide, which the added thickness mostly repeats.", "note": "This is one small glass. Its step scatters from glass to glass by 0.6 to 1.2 V, depending on the layer, so only the mean of many is a prediction. A state's shares are as our DFT code divides it among the atoms, and another division would give other shares.", "caution": "Some of these results are doubtful; see the notes after them.", "zero_of_the_shifts": "The blank only adds HfO₂ to HfO₂, which should shift nothing, yet its vacuum step lies 0.26 ± 0.05 V from that of the stack with no layer, for an unknown cause. So the zero of these shifts is unsure by about that much, and those from the blank were mostly more negative than the measured ones. This layer's mean shift is negative from the blank and positive from the stack with no layer, so the calculation doesn't show which way it moves a threshold.", "threshold_shift_of_all_cells_V": {"mean": -0.259, "standard_error": 0.069, "cells": 128, "mean_from_the_stack_with_no_layer": 0.006}, "r2SCAN": {"vacuum_step_hafnia_less_silica_eV": -2.188, "slab_gap_eV": 4.093, "highest_filled_state_shares": {"O": 0.95, "Si": 0.0, "Hf": 0.02, "Dy": 0.02, "B": 0.01}, "lowest_empty_state_shares": {"O": 0.4, "Si": 0.0, "Hf": 0.6, "Dy": 0.01, "B": 0.0}, "threshold_shift_V": 0.595, "largest_force_left_eV_per_angstrom": 0.071, "dopants": {"B": {"effective_coordination_number": 2.83, "oxygen_bond_angstrom": 1.371, "share_of_its_oxygens_on_Si": 0.0, "share_of_its_oxygens_on_Hf": 0.67}, "Dy": {"effective_coordination_number": 5.21, "oxygen_bond_angstrom": 2.24, "share_of_its_oxygens_on_Si": 0.15, "share_of_its_oxygens_on_Hf": 0.74}}, "Si_O_Si_bridges": 46, "oxygens_on_one_Si": 4, "O_O_bonds": 0}, "structure_from_the_learned_potentials": {"cell_angstrom": [10.5, 10.5, 29.0], "elements": "O O O Si O Si O Si O O O Si Si O Si O Si O O Si O O O Si Si O O O Si Si O Si O Si O Si O Si O Si O O Si O Si O O O O Si O O O O O O O O O O Si O Si O Si O O O O O Si O O O O O Hf O Hf Hf Hf Hf O O O O Hf O O Hf O O Hf O O Hf O O Hf O O O Hf O O O O Hf O Hf Hf O O O Hf O Hf O Hf O Hf O O Hf O O O O O O O O O O Hf Hf O Hf O Hf O O Hf O Dy O O O O O Dy O B O O O O O Dy Dy B O Dy Dy", "tags": "00010110010111000001011011011100011010101001101101001010110000110101000111112111221121212222221222112111212122122211121211122221211211212212211211111111111111111111", "positions_angstrom": [[5.747, 2.725, 7.57], [1.735, 3.892, 5.601], [0.318, 4.396, 7.748], [6.287, 3.044, 9.054], [6.294, 5.914, 7.43], [5.607, 2.329, 11.199], [2.38, 3.154, 12.678], [0.259, 4.372, 6.12], [9.318, 0.576, 5.339], [8.635, 4.495, 12.432], [5.131, 6.697, 5.334], [9.601, 8.496, 11.153], [0.701, 4.952, 9.233], [1.419, 1.061, 11.55], [8.843, 1.992, 6.0], [10.344, 5.91, 5.717], [7.461, 5.685, 8.532], [9.013, 8.357, 5.979], [1.593, 8.544, 7.703], [6.731, 7.979, 10.525], [6.5, 4.325, 5.379], [5.66, 8.866, 9.667], [10.014, 9.815, 12.055], [5.953, 2.95, 5.981], [1.575, 7.936, 9.197], [9.507, 7.078, 11.974], [3.918, 0.04, 8.566], [9.852, 5.196, 10.139], [2.093, 4.478, 11.773], [4.239, 8.952, 8.927], [9.634, 3.344, 5.51], [9.035, 6.769, 6.181], [1.346, 0.962, 8.372], [2.731, 1.595, 12.422], [8.283, 2.678, 14.468], [6.416, 5.857, 5.8], [0.296, 8.407, 10.052], [2.049, 9.017, 6.221], [6.688, 2.669, 12.375], [10.226, 0.905, 8.402], [7.063, 6.527, 9.831], [4.352, 7.884, 7.673], [3.193, 3.701, 6.329], [1.505, 6.341, 9.037], [9.76, 5.467, 11.757], [0.735, 9.336, 5.363], [2.986, 8.428, 9.864], [5.268, 3.65, 10.222], [9.304, 1.963, 7.568], [8.25, 2.938, 12.898], [8.743, 6.346, 7.754], [9.842, 10.011, 7.676], [0.72, 5.165, 12.416], [4.4, 3.028, 5.416], [8.15, 8.79, 10.514], [3.531, 5.275, 6.81], [6.504, 1.669, 9.944], [4.233, 1.605, 11.677], [7.236, 1.981, 5.664], [2.794, 10.474, 6.328], [9.833, 9.723, 6.076], [7.792, 6.409, 5.226], [10.304, 0.849, 11.477], [9.383, 1.937, 12.242], [3.943, 6.858, 6.436], [9.808, 0.934, 9.941], [7.516, 4.09, 8.849], [1.657, 4.057, 10.216], [2.828, 7.73, 5.623], [3.059, 2.506, 7.451], [2.815, 0.906, 7.681], [6.151, 7.677, 11.971], [5.776, 5.917, 15.094], [2.478, 0.137, 19.542], [9.123, 0.177, 19.857], [5.735, 5.491, 20.064], [0.47, 5.643, 23.344], [7.309, 2.786, 18.084], [9.056, 4.074, 18.123], [4.007, 1.344, 19.589], [2.221, 8.307, 22.239], [7.469, 5.643, 23.344], [2.209, 5.405, 16.375], [0.448, 10.252, 18.024], [7.47, 6.896, 21.76], [5.72, 0.249, 19.844], [9.219, 8.306, 22.242], [5.676, 2.792, 20.132], [7.468, 4.172, 21.956], [5.716, 3.056, 22.246], [0.468, 9.422, 21.956], [9.218, 4.495, 23.771], [7.471, 0.391, 23.35], [7.467, 1.645, 21.768], [8.59, 7.637, 15.215], [0.469, 0.39, 23.35], [5.724, 9.744, 23.771], [2.219, 4.493, 23.774], [2.432, 4.317, 18.118], [2.369, 2.811, 19.649], [7.472, 9.424, 21.953], [5.834, 8.055, 20.029], [7.491, 6.653, 19.703], [4.461, 0.303, 17.627], [5.714, 1.688, 23.722], [4.234, 5.356, 18.015], [2.218, 6.936, 23.712], [0.421, 6.482, 19.692], [5.719, 6.938, 23.714], [3.968, 5.643, 23.342], [7.238, 6.625, 16.224], [3.966, 4.17, 21.954], [9.217, 9.742, 23.774], [9.221, 1.686, 23.722], [2.044, 9.073, 18.294], [9.275, 8.005, 20.092], [5.833, 9.226, 18.253], [2.217, 1.683, 23.725], [9.203, 9.324, 18.364], [5.717, 4.498, 23.768], [5.743, 4.056, 18.584], [9.116, 5.472, 19.748], [3.973, 8.117, 18.325], [2.217, 3.053, 22.249], [0.469, 6.895, 21.759], [3.97, 6.896, 21.758], [2.222, 9.741, 23.769], [7.13, 5.378, 17.978], [9.222, 6.936, 23.716], [7.69, 7.883, 18.08], [2.07, 7.972, 20.074], [0.469, 1.643, 21.767], [2.352, 5.541, 19.714], [0.183, 8.455, 14.838], [9.217, 3.055, 22.248], [4.059, 6.691, 19.723], [3.966, 1.644, 21.767], [5.722, 8.307, 22.24], [0.497, 4.812, 18.286], [3.971, 0.39, 23.349], [3.974, 9.423, 21.955], [9.103, 2.825, 20.076], [7.498, 1.381, 19.674], [0.469, 4.17, 21.957], [0.313, 6.439, 16.054], [2.434, 8.665, 16.362], [9.041, 5.303, 16.446], [3.346, 5.438, 11.892], [2.805, 0.646, 13.701], [7.471, 0.012, 18.003], [0.402, 1.478, 19.424], [9.84, 2.352, 17.498], [9.422, 8.738, 15.306], [5.829, 8.136, 16.524], [9.066, 9.824, 16.057], [4.311, 2.628, 17.754], [3.508, 7.562, 14.097], [5.85, 1.578, 16.107], [3.942, 6.984, 16.158], [2.163, 9.215, 14.292], [4.915, 1.467, 17.003], [0.343, 7.634, 17.991], [4.9, 6.358, 12.991], [8.087, 1.433, 16.17]]}, "structure_after_r2SCAN": {"cell_angstrom": [10.5, 10.5, 29.0], "elements": "O O O Si O Si O Si O O O Si Si O Si O Si O O Si O O O Si Si O O O Si Si O Si O Si O Si O Si O Si O O Si O Si O O O O Si O O O O O O O O O O Si O Si O Si O O O O O Si O O O O O Hf O Hf Hf Hf Hf O O O O Hf O O Hf O O Hf O O Hf O O Hf O O O Hf O O O O Hf O Hf Hf O O O Hf O Hf O Hf O Hf O O Hf O O O O O O O O O O Hf Hf O Hf O Hf O O Hf O Dy O O O O O Dy O B O O O O O Dy Dy B O Dy Dy", "tags": "00010110010111000001011011011100011010101001101101001010110000110101000111112111221121212222221222112111212122122211121211122221211211212212211211111111111111111111", "positions_angstrom": [[5.747, 2.725, 7.57], [1.735, 3.892, 5.601], [0.318, 4.396, 7.748], [6.296, 3.033, 9.041], [6.294, 5.914, 7.43], [5.629, 2.268, 11.152], [2.531, 3.247, 12.559], [0.259, 4.372, 6.12], [9.318, 0.576, 5.339], [8.603, 4.518, 12.242], [5.131, 6.697, 5.334], [9.651, 8.495, 11.158], [0.721, 4.989, 9.189], [1.459, 1.084, 11.584], [8.843, 1.992, 6.0], [10.344, 5.91, 5.717], [7.461, 5.685, 8.532], [9.013, 8.357, 5.979], [1.593, 8.544, 7.703], [6.748, 8.003, 10.509], [6.5, 4.325, 5.379], [5.72, 8.894, 9.602], [10.136, 9.823, 12.056], [5.953, 2.95, 5.981], [1.622, 7.931, 9.188], [9.574, 7.096, 12.018], [3.918, 0.04, 8.566], [9.877, 5.318, 10.065], [2.077, 4.516, 11.668], [4.275, 8.963, 8.905], [9.634, 3.344, 5.51], [9.035, 6.769, 6.181], [1.346, 0.962, 8.372], [2.799, 1.668, 12.419], [8.231, 2.943, 14.366], [6.416, 5.857, 5.8], [0.344, 8.386, 10.064], [2.049, 9.017, 6.221], [6.737, 2.585, 12.295], [10.226, 0.905, 8.402], [7.086, 6.548, 9.834], [4.352, 7.884, 7.673], [3.193, 3.701, 6.329], [1.581, 6.34, 9.001], [9.77, 5.49, 11.682], [0.735, 9.336, 5.363], [3.033, 8.428, 9.86], [5.26, 3.596, 10.21], [9.304, 1.963, 7.568], [8.257, 2.997, 12.786], [8.743, 6.346, 7.754], [9.842, 10.011, 7.676], [0.685, 5.083, 12.355], [4.4, 3.028, 5.416], [8.189, 8.795, 10.565], [3.531, 5.275, 6.81], [6.52, 1.633, 9.887], [4.278, 1.524, 11.664], [7.236, 1.981, 5.664], [2.794, 10.474, 6.328], [9.833, 9.723, 6.076], [7.792, 6.409, 5.226], [10.346, 0.887, 11.464], [9.433, 1.948, 12.267], [3.943, 6.858, 6.436], [9.822, 0.931, 9.949], [7.516, 4.09, 8.849], [1.624, 4.028, 10.149], [2.828, 7.73, 5.623], [3.059, 2.506, 7.451], [2.815, 0.906, 7.681], [6.087, 7.779, 11.933], [5.129, 6.414, 14.95], [1.825, 0.719, 19.252], [8.438, 0.772, 19.66], [5.039, 6.075, 19.856], [-0.228, 6.256, 23.122], [6.643, 3.362, 17.886], [8.383, 4.646, 17.965], [3.337, 1.928, 19.349], [1.523, 8.921, 22.017], [6.771, 6.257, 23.122], [1.537, 5.964, 16.163], [-0.24, 10.82, 17.831], [6.773, 7.509, 21.538], [5.024, 0.841, 19.645], [8.521, 8.92, 22.02], [4.978, 3.394, 19.916], [6.77, 4.785, 21.734], [5.018, 3.67, 22.024], [-0.229, 10.036, 21.734], [8.52, 5.109, 23.549], [6.773, 1.005, 23.128], [6.769, 2.259, 21.546], [7.899, 8.201, 15.016], [-0.228, 1.004, 23.128], [5.026, 10.358, 23.549], [1.521, 5.107, 23.551], [1.73, 4.903, 17.909], [1.686, 3.403, 19.428], [6.774, 10.038, 21.73], [5.149, 8.644, 19.8], [6.797, 7.235, 19.494], [3.849, 0.884, 17.37], [5.016, 2.301, 23.5], [3.536, 5.924, 17.816], [1.52, 7.549, 23.489], [-0.262, 7.081, 19.484], [5.021, 7.552, 23.491], [3.27, 6.257, 23.12], [6.59, 7.172, 16.045], [3.268, 4.784, 21.731], [8.519, 10.356, 23.552], [8.523, 2.299, 23.5], [1.359, 9.637, 18.027], [8.582, 8.598, 19.884], [5.142, 9.789, 18.005], [1.519, 2.297, 23.502], [8.523, 9.899, 18.178], [5.019, 5.111, 23.546], [5.054, 4.633, 18.362], [8.436, 6.067, 19.556], [3.284, 8.683, 18.1], [1.519, 3.667, 22.026], [-0.229, 7.508, 21.536], [3.272, 7.51, 21.536], [1.524, 10.355, 23.547], [6.453, 5.951, 17.802], [8.524, 7.55, 23.494], [7.027, 8.44, 17.859], [1.37, 8.578, 19.845], [-0.229, 2.257, 21.544], [1.654, 6.135, 19.497], [-0.468, 8.976, 14.769], [8.519, 3.669, 22.025], [3.372, 7.27, 19.504], [3.268, 2.258, 21.544], [5.024, 8.921, 22.017], [-0.196, 5.447, 18.046], [3.274, 1.004, 23.127], [3.276, 10.037, 21.733], [8.415, 3.424, 19.877], [6.808, 1.957, 19.474], [-0.229, 4.784, 21.734], [-0.374, 6.962, 15.886], [1.788, 9.182, 16.108], [8.334, 5.837, 16.247], [3.21, 5.614, 11.704], [2.758, 0.856, 13.781], [6.784, 0.569, 17.828], [-0.267, 2.044, 19.215], [9.193, 2.922, 17.37], [8.762, 9.271, 15.169], [5.147, 8.668, 16.319], [8.382, 10.352, 15.921], [3.659, 3.193, 17.516], [2.88, 8.001, 13.841], [5.249, 2.207, 15.884], [3.272, 7.501, 15.939], [1.527, 9.634, 13.996], [4.289, 2.06, 16.753], [-0.341, 8.214, 17.777], [4.438, 6.855, 12.858], [7.476, 1.965, 16.044]]}, "notes_on_the_results": {"known_limit": "Where our DFT code holds a lanthanide's 4f shell in the core, it uses pslibrary's PAW files with an added f projector. That projector was set by agreement with VASP, so a repeat in VASP isn't wholly independent. "}, "run_times": ["melt and quench of 2 cells with the learned potential PET-MAD, 64 runs (164 atoms): 3,274 to 5,510 s each on 4 vCPUs (AMD EPYC).", "r²SCAN relaxation in our DFT code, 128 runs (164 atoms): 138 to 979 s each on 16 vCPUs (AMD EPYC, Intel Xeon).", "HSE06 single point in our DFT code, 4 runs (164 atoms): 504 to 807 s each on 16 vCPUs (AMD EPYC)."]}